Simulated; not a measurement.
{"formula": "Te2SO4F6", "space_group": "P2_12_12_1", "property": "piezoelectric response", "method": {"name": "r²SCAN, from the Berry phases and stresses of strained cells, the Born charges and the vibrations at Γ, at 0 K", "program": "dft", "known_error": "In our tests of r²SCAN on three crystals like wurtzite, d₃₃ was 2 to 20% from the measured one, and a soft crystal's coefficients, or those whose electrons' and atoms' parts largely cancel, can be much further off."}, "notes": ["The coefficients are the independent ones of one domain, in Voigt's notation, with x along a and y in the plane of a and b. e is for a held strain, and d for a free crystal. Both change sign in the inverted crystal.", "The values leave out spin–orbit coupling.", "The remaining notes are on the crystal's structure and ground state.", "The gap in r²SCAN is typically 20 to 30% too narrow, by our tests.", "With spin–orbit coupling a gap in r²SCAN is usually too narrow, so it needn't be nearer the real one than the gap without."], "caution": "The crystal's structure or ground state is in some doubt; see the notes after the results.", "structure": {"cell": {"a": 9.019, "b": 9.086, "c": 9.698}, "sites": [["Te", "4a", 0.0446, 0.1529, 0.0336], ["Te", "4a", 0.0632, 0.6724, 0.9165], ["S", "4a", 0.1597, 0.4589, 0.2165], ["O", "4a", 0.0445, 0.3508, 0.1754], ["O", "4a", 0.1327, 0.5081, 0.3604], ["O", "4a", 0.1586, 0.5865, 0.1229], ["O", "4a", 0.1915, 0.6108, 0.7138], ["F", "4a", -0.0067, 0.9766, 0.6027], ["F", "4a", 0.0857, 0.9704, 0.9406], ["F", "4a", 0.0656, 0.2213, 0.7298], ["F", "4a", 0.1057, 0.2005, 0.4721], ["F", "4a", 0.1515, 0.0767, 0.1805], ["F", "4a", 0.2297, 0.2195, 0.9672]], "relaxed_in": "r²SCAN", "starting_structure": "a calculated one from the Materials Project"}, "values": {"largest_longitudinal_e_C_per_m2": 0.16, "largest_longitudinal_d_pC_per_N": 10.5, "largest_shear_d_pC_per_N": 21.4, "size_of_hydrostatic_d_pC_per_N": 0.0, "largest_longitudinal_g_mV_m_per_N": 141, "largest_thickness_coupling_k2_percent": 1.6, "largest_shear_thickness_coupling_k2_percent": 4.9, "largest_clamped_film_e31f_C_per_m2": 0.21, "largest_harvesting_figure_GPa": 0.76, "e_C_per_m2": {"e14": -0.19, "e25": -0.09, "e36": -0.13}, "d_pC_per_N": {"d14": -21.4, "d25": -13.3, "d36": -19.8}, "elastic_constants_GPa": {"C11": 17.3, "C12": 7.1, "C13": 8.1, "C22": 26.7, "C23": 15.4, "C33": 24.1, "C44": 8.8, "C55": 7.1, "C66": 6.6}}, "ground_state": {"method": "r²SCAN", "program": "dft", "energy_above_hull_meV_per_atom": 0, "magnetic_order": "none"}, "notes_on_the_results": {"notes": ["The longitudinal e is largest in size along (x, y, z) = (0.58, 0.58, 0.58), at −0.16 C/m². Of that, −0.06 comes from the electrons with the atoms held, and −0.10 from the atoms' shifts, to which the vibration at 1047 cm⁻¹ (55% O and 44% S, by kinetic energy) gives −0.07.", "A plate's most nearly longitudinal thickness vibration has a coupling k² of up to 1.6%, with the plate's normal along (x, y, z) = (0.69, 0.51, 0.51). Along it, the static permittivity with the cell held is 7.7, and the stiffness against stretching is 23 GPa. A shear thickness vibration's k² is up to 4.9%, with the normal along (x, y, z) = (0.77, 0.00, 0.64). Its motion is along (x, y, z) = (0.00, 1.00, 0.00), with an e of 0.16 C/m² in size and a stiffness at zero field of 7.5 GPa. The static permittivity along that normal is 7.3.", "In a film that its substrate holds in the plane, the transverse coefficient e₃₁,f, which is the charge on its faces for a stretch in the plane, is up to 0.21 C/m² in size, with the film's normal along (x, y, z) = (0.84, 0.38, 0.38). With that normal, e₃₁,f is +0.21 C/m² for a stretch along (x, y, z) = (−0.03, 0.73, −0.68), against +0.01 for one across that. Of the +0.21, +0.09 comes from the electrons with the atoms held, and +0.12 from the atoms' shifts, to which the vibration at 1047 cm⁻¹ (55% O and 44% S, by kinetic energy) gives +0.17. The harvesting figure e₃₁,f²/ε is up to 0.76 GPa, with the normal along (x, y, z) = (0.91, 0.30, 0.29), where the film's relative permittivity is 6.6.", "In size, the largest longitudinal d is 10.5 pC/N, along (x, y, z) = (0.58, 0.58, 0.58). The largest voltage coefficient g of a plate with electrodes on its faces, which is d over the free crystal's permittivity, both along its normal, is 141 mV m/N, along (x, y, z) = (0.63, 0.55, 0.55). The largest shear coefficient of any cut is 21.4 pC/N in size, with the field along a, and the shear in the plane normal to the field. The crystal isn't polar, so an equal pressure on all sides gives no polarisation.", "The remaining notes are on the crystal's structure and ground state.", "The ground state's band edges weren't searched for again with spin–orbit coupling, so its gap with that may be too wide."]}, "run_times": {"this_property": ["r²SCAN DFPT Γ-point phonons, permittivity and Born charges with their ground state (52 atoms, 3×3×3 k-mesh, further k-points of its own for the field's response): 9.3 min on 16 vCPUs (AMD EPYC).", "r²SCAN single point with Berry-phase polarisation, 7 runs (52 atoms, 3×3×3 k-mesh): 18 to 30 s each on 16 vCPUs (AMD EPYC), summing to 3.0 min.", "Together these used 3.3 vCPU-hours."]}}